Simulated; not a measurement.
{"formula": "HfZr2Fe4As4", "space_group": "Pm", "property": "magnetic ground state among collinear orders", "method": {"name": "r²SCAN", "program": "dft", "known_error": "On metals of V to Ni other than oxides and halides in our tests, it told rightly whether a magnet has a net moment or is an antiferromagnet in 82 of 96, made strong magnets' net moments 14% too large on average, and gave moments to 13 of 22 that have no magnetic order. Its competing phases and elements may have used any of our builds. Put on one zero, their energies agreed within 0.13 meV per atom in nine of ten, but about one magnetic run in fifty ended in another state."}, "notes": ["The moments are spins alone, and a site's is that within a sphere whose radius is about 0.4 of its atom's shortest bond.", "A label such as Zr1 counts that element's sites, in the structure's order.", "The values with spin–orbit coupling rest on a further run, with no atom moved and the spins started along c. All the others leave it out.", "r²SCAN puts the magnetic metals Cr, Fe and Co too low in energy beside many of their compounds, so one that has been made can seem unstable, most of all where that element is among its competing phases.", "Plain r²SCAN's moments in the antiferromagnetic metals that we tested were about right where the measured ones are large, but 1 to 2 μB too high where those are about 2 μB or less. Plain r²SCAN also gives moments, small or large, to many metals that have no magnetic order."], "caution": "Some of these results are doubtful; see the notes after them.", "values": {"magnetic_order": "antiferromagnetic", "kind_of_order_is_decided_in_this_method": true, "net_moment_μB_per_formula_unit": 0.0, "site_moments_μB": {"Hf": [0.11, -0.11], "Zr1": [0.17, -0.17], "Zr2": [0.04, -0.04], "Fe1": [2.6, -2.6], "Fe2": [2.58, -2.58], "Fe3": [2.63, -2.63], "Fe4": [2.58, -2.58]}, "with_spin_orbit": {"sizes_of_spin_moments_μB": {"Zr": {"from": 0.04, "to": 0.17}, "Fe": 2.6}}, "without_it_on_the_same_k_points": {"sizes_of_spin_moments_μB": {"Zr": {"from": 0.04, "to": 0.17}, "Fe": 2.6}}, "list_of_orders": [{"order": "the ground state's order (spins opposed in none of the Fe1–Fe4 pairs at 2.47 Å, all of the Fe1–Fe2 pairs at 4.39 Å, none of the Fe3–Fe4 pairs at 4.46 Å and none at 4.50 Å)", "energy_meV_per_magnetic_atom": -26}, {"order": "spins opposed in none of the Fe1–Fe4 pairs at 2.47 Å, all of the Fe1–Fe2 pairs at 4.39 Å, all of the Fe3–Fe4 pairs at 4.46 Å and all at 4.50 Å", "energy_meV_per_magnetic_atom": -17.0}, {"order": "spins opposed in none of the Fe1–Fe4 pairs at 2.47 Å, none of the Fe1–Fe2 pairs at 4.39 Å, all of the Fe3–Fe4 pairs at 4.46 Å and none at 4.50 Å", "energy_meV_per_magnetic_atom": -3.9}, {"order": "parallel spins", "energy_meV_per_magnetic_atom": 0}, {"order": "spins opposed in all of the Fe1–Fe4 pairs at 2.47 Å, all of the Fe1–Fe2 pairs at 4.39 Å, none of the Fe3–Fe4 pairs at 4.46 Å and none at 4.50 Å", "energy_meV_per_magnetic_atom": 159}]}, "structure": {"cell": {"a": 6.518, "b": 3.711, "c": 7.62, "beta": 89.78}, "sites": [["Hf", "1a", 0, 0, 0], ["Zr", "1a", 0.4914, 0, 0.843], ["Zr", "1b", 0.5865, 0.5, 0.4952], ["Fe", "1a", 0.4396, 0, 0.2279], ["Fe", "1a", 0.9191, 0, 0.6187], ["Fe", "1b", 0.1767, 0.5, 0.7201], ["Fe", "1b", 0.6712, 0.5, 0.1244], ["As", "1a", 0.2767, 0, 0.5204], ["As", "1a", 0.8181, 0, 0.3074], ["As", "1b", 0.2906, 0.5, 0.0545], ["As", "1b", 0.7988, 0.5, 0.8105]], "relaxed_in": "r²SCAN", "starting_structure": "a calculated one from the Open Quantum Materials Database"}, "ground_state": {"method": "r²SCAN", "program": "dft", "energy_above_hull_meV_per_atom": 95}, "notes_on_the_results": {"notes": ["By their coarse meshes of k-points, the list's energies can be several meV off.", "Spins are parallel out to 3.71 Å, and opposed in all of the Fe1–Fe2 pairs at 4.33 Å and in none of the Fe3–Fe4 pairs at 4.47 Å.", "This is the lowest state found from 38 collinear starts. The list's distances and energies, per Fe, are from rougher runs with fewer k-points, on the structure relaxed from parallel spins. With the two compared states relaxed and with the full k-points, this state lies 33 meV per Fe below parallel spins. The list leaves out further states, from +2.6 up."]}}